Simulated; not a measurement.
{"formula": "Sc2Ru12Si7", "space_group": "P-6", "property": "orbital make-up of the electronic states", "method": {"name": "r²SCAN, with Löwdin's projections of the states", "program": "our DFT code", "known_error": "In our tests on 61 crystals, our DFT code and VASP agreed within 0.05 eV on a centre and 1 point on a share nine times in ten, but another choice of orbitals often changes a share by 10 to 60% of itself, and typically moves a centre by 0.1 eV, or by 0.3 for an early metal's d and 0.7 for a metal's p."}, "notes": ["Our DFT code projects the states on free atoms' orbitals, made orthogonal by Löwdin's method, and our own script averages over energy, so counts and shares are approximate.", "A shell's centre is the mean energy of the middle 80% of its filled states, over all its element's atoms, and its marks are the means around their 10% and 90% points. Its count includes its share of the bonds, so a formally empty shell has one too.", "Energies are from the Fermi level, and states are counted down to −12 eV, or −17 for Sc 3d and Si 3p. A shell may have gaps between its marks, so its centre is a mean and needn't be a level. Weight in a distant band can pull a mark far out, and the centre too.", "Densities of states are of both spins, and are converged to about 5%, except beside narrow peaks and in dips. Those at the Fermi level are averaged over about 0.1 eV, so beside a steep edge they take in its tail.", "The rest of the states lies in shells that aren't named, such as most elements' outer s, or in no orbital, as between the atoms. Most metals' empty p shells aren't projected on, so their neighbours' counts and shares take in part of that weight.", "The d shell of Sc is wide enough to take in part of the neighbours' states, so its weight in the filled states and at the Fermi level can be too high."], "values": {"filled_shells": {"Sc 3d": {"electrons_per_atom": 1.7, "centre_eV": -1.95, "lower_mark_eV": -5.8, "upper_mark_eV": -0.3}, "Ru 4d": {"electrons_per_atom": 7.4, "centre_eV": -2.62, "lower_mark_eV": -5.4, "upper_mark_eV": -0.5}, "Si 3p": {"electrons_per_atom": 2.7, "centre_eV": -3.96, "lower_mark_eV": -5.8, "upper_mark_eV": -1.3}}, "states_at_the_fermi_level_per_eV_per_atom": 0.92, "mean_states_per_eV_per_atom_in_ranges_from_the_fermi_level": {"−1.5 to 0 eV": 1.07, "−0.3 to 0 eV": 0.95, "0 to 0.3 eV": 0.78, "0 to 1.5 eV": 0.48}, "shares_at_the_fermi_level_percent": {"Ru 4d": 80, "Si 3p": 8, "Sc 3d": 6, "the rest": 6}, "states_at_the_fermi_level_per_eV_per_atom_of_its_element": {"Sc 3d": 0.56, "Ru 4d": 1.29, "Si 3p": 0.21}}, "structure": {"cell": {"a": 9.46, "c": 3.891}, "sites": [["Sc", "1a", 0, 0, 0], ["Sc", "1d", "1/3", "2/3", 0.5], ["Ru", "3j", 0.0965, 0.39, 0], ["Ru", "3j", 0.3879, 0.2107, 0], ["Ru", "3k", 0.0512, 0.7654, 0.5], ["Ru", "3k", 0.5543, 0.1248, 0.5], ["Si", "1e", "2/3", "1/3", 0], ["Si", "3j", 0.0789, 0.6251, 0], ["Si", "3k", 0.2644, 0.0429, 0.5]], "relaxed_in": "r²SCAN", "starting_structure": "a calculated one from the Alexandria database"}, "ground_state": {"method": "r²SCAN", "program": "our DFT code", "energy_above_hull_meV_per_atom": 93, "magnetic_order": "none"}, "notes_on_the_results": {"notes": ["Within 1.5 eV of the Fermi level the density of states, per eV and atom and averaged over about 0.1 eV, is highest (1.28) at −0.95 eV. Within 1.5 eV of the Fermi level it is lowest (0.27) at +0.90 eV."]}, "run_times": {"this_property": ["Our DFT code, r²SCAN single point with density of states (21 atoms, 225 k-points, 1,088-point k-mesh for the density of states): 57 s on 16 vCPUs (AMD EPYC)."]}}